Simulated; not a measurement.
{"series": "dissociative adsorption, as the site changes (reaction: H₂S(g) → SH* + H*; crystal: Ge; face: (001)-2×1; cover of the other sites: none)", "what_changes": "the site", "about": "These values are gathered from the members' own records, and the series may have further members that aren't given here. A pair of members is compared in the methods that have both. The methods disagree on it if two put it in opposite orders, each by more than any stated margin, and it's otherwise too close to tell if one is within that margin. Signs are counted likewise. A percentage is null where the mean size is within the margin. Agreement between methods doesn't show that they're right.", "quantities": [{"quantity": "the barrier from the lowest earlier minimum on the surface to the saddle, in eV", "methods_and_checks": ["Plane-wave PAW DFT on slabs in the DFT code, with no zero-point terms. A learned potential proposed the structures, r²SCAN+rVV10 converged them, and any other method is a single point on those. This sort of step missed our check against measurements. Against 3 measured activation energies of hydrides' and HCl's sticking on Si(001) and Ge(001), with zero-point terms added and the lowest of our mechanisms for each, r²SCAN+rVV10 was off by 0.33 eV on average (98% of their mean size), and too low in each. On the same structures the error was 0.26 eV (77%) in HSE06-D3(BJ), 0.21 eV (62%) in rev-vdW-DF2, 0.19 eV (57%) in RPBE. An apparent activation energy of sticking is only a rough measure of the saddle's energy from the gas. RPBE has no dispersion term, so can put a state that dispersion binds, as it does a large adsorbed molecule, far too high. The methods' agreement is therefore also counted without it."], "members": [{"member": "at neighbouring atoms of two dimers in one row (bare Ge and bare Ge)", "r²SCAN+rVV10": 0.21, "HSE06-D3(BJ)": 0.33, "rev-vdW-DF2": 0.26, "RPBE": 0.26}, {"member": "at the two atoms of one dimer (bare Ge and bare Ge)", "r²SCAN+rVV10": 0.32, "HSE06-D3(BJ)": 0.42, "rev-vdW-DF2": 0.38, "RPBE": 0.38}], "agreement": {"margin": 0.03, "all methods but RPBE": {"on_each_member's_sign": {"agree": 2, "disagree": 0}, "on_each_pair's_order": {"agree": 1, "disagree": 0}}, "all methods": {"on_each_member's_sign": {"agree": 2, "disagree": 0}, "on_each_pair's_order": {"agree": 1, "disagree": 0}}, "HSE06-D3(BJ) against r²SCAN+rVV10": {"on_each_member's_sign": {"agree": 2, "disagree": 0}, "on_each_pair's_order": {"agree": 1, "disagree": 0}, "mean_difference": 0.11, "mean_absolute_difference_as_percent_of_the_mean_size": 41.5, "mean_absolute_difference_in_changes_between_members_as_percent_of_their_mean_size": 18.2}, "rev-vdW-DF2 against r²SCAN+rVV10": {"on_each_member's_sign": {"agree": 2, "disagree": 0}, "on_each_pair's_order": {"agree": 1, "disagree": 0}, "mean_difference": 0.055, "mean_absolute_difference_as_percent_of_the_mean_size": 20.8, "mean_absolute_difference_in_changes_between_members_as_percent_of_their_mean_size": 9.1}, "RPBE against r²SCAN+rVV10": {"on_each_member's_sign": {"agree": 2, "disagree": 0}, "on_each_pair's_order": {"agree": 1, "disagree": 0}, "mean_difference": 0.055, "mean_absolute_difference_as_percent_of_the_mean_size": 20.8, "mean_absolute_difference_in_changes_between_members_as_percent_of_their_mean_size": 9.1}}}, {"quantity": "the largest rise on the whole way from the reactants to the products, any desorption included, in eV", "methods_and_checks": ["Plane-wave PAW DFT on slabs in the DFT code, with no zero-point terms. A learned potential proposed the structures, r²SCAN+rVV10 converged them, and any other method is a single point on those. This sort of step missed our check against measurements. Against 3 measured activation energies of hydrides' and HCl's sticking on Si(001) and Ge(001), with zero-point terms added and the lowest of our mechanisms for each, r²SCAN+rVV10 was off by 0.33 eV on average (98% of their mean size), and too low in each. On the same structures the error was 0.26 eV (77%) in HSE06-D3(BJ), 0.21 eV (62%) in rev-vdW-DF2, 0.19 eV (57%) in RPBE. An apparent activation energy of sticking is only a rough measure of the saddle's energy from the gas. RPBE has no dispersion term, so can put a state that dispersion binds, as it does a large adsorbed molecule, far too high. The methods' agreement is therefore also counted without it."], "members": [{"member": "at neighbouring atoms of two dimers in one row (bare Ge and bare Ge)", "r²SCAN+rVV10": 0.21, "HSE06-D3(BJ)": 0.33, "rev-vdW-DF2": 0.26, "RPBE": 0.26}, {"member": "at the two atoms of one dimer (bare Ge and bare Ge)", "r²SCAN+rVV10": 0.32, "HSE06-D3(BJ)": 0.42, "rev-vdW-DF2": 0.38, "RPBE": 0.38}], "agreement": {"margin": 0.03, "all methods but RPBE": {"on_each_member's_sign": {"agree": 2, "disagree": 0}, "on_each_pair's_order": {"agree": 1, "disagree": 0}}, "all methods": {"on_each_member's_sign": {"agree": 2, "disagree": 0}, "on_each_pair's_order": {"agree": 1, "disagree": 0}}, "HSE06-D3(BJ) against r²SCAN+rVV10": {"on_each_member's_sign": {"agree": 2, "disagree": 0}, "on_each_pair's_order": {"agree": 1, "disagree": 0}, "mean_difference": 0.11, "mean_absolute_difference_as_percent_of_the_mean_size": 41.5, "mean_absolute_difference_in_changes_between_members_as_percent_of_their_mean_size": 18.2}, "rev-vdW-DF2 against r²SCAN+rVV10": {"on_each_member's_sign": {"agree": 2, "disagree": 0}, "on_each_pair's_order": {"agree": 1, "disagree": 0}, "mean_difference": 0.055, "mean_absolute_difference_as_percent_of_the_mean_size": 20.8, "mean_absolute_difference_in_changes_between_members_as_percent_of_their_mean_size": 9.1}, "RPBE against r²SCAN+rVV10": {"on_each_member's_sign": {"agree": 2, "disagree": 0}, "on_each_pair's_order": {"agree": 1, "disagree": 0}, "mean_difference": 0.055, "mean_absolute_difference_as_percent_of_the_mean_size": 20.8, "mean_absolute_difference_in_changes_between_members_as_percent_of_their_mean_size": 9.1}}}, {"quantity": "the saddle's energy from the gas, in eV", "methods_and_checks": ["Plane-wave PAW DFT on slabs in the DFT code, with no zero-point terms. A learned potential proposed the structures, r²SCAN+rVV10 converged them, and any other method is a single point on those. This sort of step missed our check against measurements. Against 3 measured activation energies of hydrides' and HCl's sticking on Si(001) and Ge(001), with zero-point terms added and the lowest of our mechanisms for each, r²SCAN+rVV10 was off by 0.33 eV on average (98% of their mean size), and too low in each. On the same structures the error was 0.26 eV (77%) in HSE06-D3(BJ), 0.21 eV (62%) in rev-vdW-DF2, 0.19 eV (57%) in RPBE. An apparent activation energy of sticking is only a rough measure of the saddle's energy from the gas. RPBE has no dispersion term, so can put a state that dispersion binds, as it does a large adsorbed molecule, far too high. The methods' agreement is therefore also counted without it."], "members": [{"member": "at neighbouring atoms of two dimers in one row (bare Ge and bare Ge)", "r²SCAN+rVV10": -0.58, "HSE06-D3(BJ)": -0.51, "rev-vdW-DF2": -0.41, "RPBE": 0.0}, {"member": "at the two atoms of one dimer (bare Ge and bare Ge)", "r²SCAN+rVV10": -0.47, "HSE06-D3(BJ)": -0.41, "rev-vdW-DF2": -0.29, "RPBE": 0.12}], "agreement": {"margin": 0.03, "all methods but RPBE": {"on_each_member's_sign": {"agree": 2, "disagree": 0}, "on_each_pair's_order": {"agree": 1, "disagree": 0}}, "all methods": {"on_each_member's_sign": {"agree": 0, "disagree": 1, "too_close_to_tell": 1}, "on_each_pair's_order": {"agree": 1, "disagree": 0}}, "HSE06-D3(BJ) against r²SCAN+rVV10": {"on_each_member's_sign": {"agree": 2, "disagree": 0}, "on_each_pair's_order": {"agree": 1, "disagree": 0}, "mean_difference": 0.065, "mean_absolute_difference_as_percent_of_the_mean_size": 12.4, "mean_absolute_difference_in_changes_between_members_as_percent_of_their_mean_size": 9.1}, "rev-vdW-DF2 against r²SCAN+rVV10": {"on_each_member's_sign": {"agree": 2, "disagree": 0}, "on_each_pair's_order": {"agree": 1, "disagree": 0}, "mean_difference": 0.175, "mean_absolute_difference_as_percent_of_the_mean_size": 33.3, "mean_absolute_difference_in_changes_between_members_as_percent_of_their_mean_size": 9.1}, "RPBE against r²SCAN+rVV10": {"on_each_member's_sign": {"agree": 0, "disagree": 1, "too_close_to_tell": 1}, "on_each_pair's_order": {"agree": 1, "disagree": 0}, "mean_difference": 0.585, "mean_absolute_difference_as_percent_of_the_mean_size": 111.4, "mean_absolute_difference_in_changes_between_members_as_percent_of_their_mean_size": 9.1}}}, {"quantity": "the adsorption energy, in eV", "methods_and_checks": ["Plane-wave PAW DFT on slabs in the DFT code, with no zero-point terms. A learned potential proposed the structures, r²SCAN+rVV10 converged them, and any other method is a single point on those. This sort of step missed our check against measurements. Against 3 measured activation energies of hydrides' and HCl's sticking on Si(001) and Ge(001), with zero-point terms added and the lowest of our mechanisms for each, r²SCAN+rVV10 was off by 0.33 eV on average (98% of their mean size), and too low in each. On the same structures the error was 0.26 eV (77%) in HSE06-D3(BJ), 0.21 eV (62%) in rev-vdW-DF2, 0.19 eV (57%) in RPBE. An apparent activation energy of sticking is only a rough measure of the saddle's energy from the gas. RPBE has no dispersion term, so can put a state that dispersion binds, as it does a large adsorbed molecule, far too high. The methods' agreement is therefore also counted without it."], "members": [{"member": "at neighbouring atoms of two dimers in one row (bare Ge and bare Ge)", "r²SCAN+rVV10": -0.79, "HSE06-D3(BJ)": -0.83, "rev-vdW-DF2": -0.66, "RPBE": -0.26}, {"member": "at the two atoms of one dimer (bare Ge and bare Ge)", "r²SCAN+rVV10": -0.79, "HSE06-D3(BJ)": -0.83, "rev-vdW-DF2": -0.66, "RPBE": -0.26}], "agreement": {"margin": 0.03, "all methods but RPBE": {"on_each_member's_sign": {"agree": 2, "disagree": 0}, "on_each_pair's_order": {"agree": 0, "disagree": 0, "too_close_to_tell": 1}}, "all methods": {"on_each_member's_sign": {"agree": 2, "disagree": 0}, "on_each_pair's_order": {"agree": 0, "disagree": 0, "too_close_to_tell": 1}}, "HSE06-D3(BJ) against r²SCAN+rVV10": {"on_each_member's_sign": {"agree": 2, "disagree": 0}, "on_each_pair's_order": {"agree": 0, "disagree": 0, "too_close_to_tell": 1}, "mean_difference": -0.04, "mean_absolute_difference_as_percent_of_the_mean_size": 5.1, "mean_absolute_difference_in_changes_between_members_as_percent_of_their_mean_size": null}, "rev-vdW-DF2 against r²SCAN+rVV10": {"on_each_member's_sign": {"agree": 2, "disagree": 0}, "on_each_pair's_order": {"agree": 0, "disagree": 0, "too_close_to_tell": 1}, "mean_difference": 0.13, "mean_absolute_difference_as_percent_of_the_mean_size": 16.5, "mean_absolute_difference_in_changes_between_members_as_percent_of_their_mean_size": null}, "RPBE against r²SCAN+rVV10": {"on_each_member's_sign": {"agree": 2, "disagree": 0}, "on_each_pair's_order": {"agree": 0, "disagree": 0, "too_close_to_tell": 1}, "mean_difference": 0.53, "mean_absolute_difference_as_percent_of_the_mean_size": 67.1, "mean_absolute_difference_in_changes_between_members_as_percent_of_their_mean_size": null}}}, {"quantity": "the reaction energy, in eV", "methods_and_checks": ["Plane-wave PAW DFT on slabs in the DFT code, with no zero-point terms. A learned potential proposed the structures, r²SCAN+rVV10 converged them, and any other method is a single point on those. This sort of step missed our check against measurements. Against 3 measured activation energies of hydrides' and HCl's sticking on Si(001) and Ge(001), with zero-point terms added and the lowest of our mechanisms for each, r²SCAN+rVV10 was off by 0.33 eV on average (98% of their mean size), and too low in each. On the same structures the error was 0.26 eV (77%) in HSE06-D3(BJ), 0.21 eV (62%) in rev-vdW-DF2, 0.19 eV (57%) in RPBE. An apparent activation energy of sticking is only a rough measure of the saddle's energy from the gas. RPBE has no dispersion term, so can put a state that dispersion binds, as it does a large adsorbed molecule, far too high. The methods' agreement is therefore also counted without it."], "members": [{"member": "at neighbouring atoms of two dimers in one row (bare Ge and bare Ge)", "r²SCAN+rVV10": -1.52, "HSE06-D3(BJ)": -1.49, "rev-vdW-DF2": -1.19, "RPBE": -0.84}, {"member": "at the two atoms of one dimer (bare Ge and bare Ge)", "r²SCAN+rVV10": -1.73, "HSE06-D3(BJ)": -1.73, "rev-vdW-DF2": -1.37, "RPBE": -1.02}], "agreement": {"margin": 0.03, "all methods but RPBE": {"on_each_member's_sign": {"agree": 2, "disagree": 0}, "on_each_pair's_order": {"agree": 1, "disagree": 0}}, "all methods": {"on_each_member's_sign": {"agree": 2, "disagree": 0}, "on_each_pair's_order": {"agree": 1, "disagree": 0}}, "HSE06-D3(BJ) against r²SCAN+rVV10": {"on_each_member's_sign": {"agree": 2, "disagree": 0}, "on_each_pair's_order": {"agree": 1, "disagree": 0}, "mean_difference": 0.015, "mean_absolute_difference_as_percent_of_the_mean_size": 0.9, "mean_absolute_difference_in_changes_between_members_as_percent_of_their_mean_size": 14.3}, "rev-vdW-DF2 against r²SCAN+rVV10": {"on_each_member's_sign": {"agree": 2, "disagree": 0}, "on_each_pair's_order": {"agree": 1, "disagree": 0}, "mean_difference": 0.345, "mean_absolute_difference_as_percent_of_the_mean_size": 21.2, "mean_absolute_difference_in_changes_between_members_as_percent_of_their_mean_size": 14.3}, "RPBE against r²SCAN+rVV10": {"on_each_member's_sign": {"agree": 2, "disagree": 0}, "on_each_pair's_order": {"agree": 1, "disagree": 0}, "mean_difference": 0.695, "mean_absolute_difference_as_percent_of_the_mean_size": 42.8, "mean_absolute_difference_in_changes_between_members_as_percent_of_their_mean_size": 14.3}}}]}